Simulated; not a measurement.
{"formula": "Cu2PtO5", "space_group": "C2/c", "property": "surface energy and work function", "of": {"face": "(1 3 2)", "terminations": ["half a plane of Cu2PtO5, with Cu2PtO5 at 1.44 Å and Cu2PtO5 at 2.90 Å beneath it as cut", "half a plane of Cu2PtO5, with Cu2PtO5 at 1.44 Å and Cu2PtO5 at 2.90 Å beneath it as cut"]}, "method": {"name": "r²SCAN on a slab", "program": "dft", "known_error": "In our r²SCAN tests on four faces of Fe and Ni, work functions were 0.25 to 1.0 eV too low, and Fe's mean surface energy matched measurement; other magnets' are untested."}, "notes": ["The slab was started in the crystal's magnetic order, and no other was tried at the face.", "The surface stress is rough: in our test on one face of a metal, it went from 0.8 to 1.9 N/m with the mesh and the thickness.", "The moments are sizes, for each element's outermost atoms, however deep those lie. Each is within a sphere whose radius is about 0.4 of its atom's shortest bond, so a change in that bond at the face changes the value by that alone.", "The cut leaves half of one plane on each side, and a face that ends in a whole plane can have very different values.", "The cut breaks 14.3 Cu–O (1.90 to 2.14 Å) and 6.3 Pt–O (1.97 to 2.02 Å) bonds per nm², for the two new faces together.", "The slab's two sides end in the same planes, but their atoms may lie differently, so its energy and stress are their means, and any pair of numbers has one for each.", "The slab is bare and stoichiometric. A learned potential (PET-OMat) chose its cut and starting positions, from which r²SCAN relaxed it, with its middle held. A reconstruction may have been missed, and no other thickness was tried.", "The values leave out spin–orbit coupling.", "The remaining notes are on the crystal's structure and ground state.", "Without a U, r²SCAN can turn an insulating oxide or halide with moments into a metal.", "r²SCAN can give a metal moments that are too large, or that the real one lacks, and can choose the wrong order."], "caution": "Some of these results are doubtful; see the notes after them.", "values": {"mean_surface_energy_J_per_m2": 1.45, "work_function_eV": [6.45, 6.26], "mean_tensile_surface_stress_averaged_over_directions_N_per_m": 1.0, "outer_atoms_move_out_from_slab_middle_A": [{"O": {"least": -0.33, "greatest": -0.04}, "Pt": -0.49, "Cu": -0.2}, {"Cu": -0.16, "O": {"least": -0.17, "greatest": 1.59}, "Pt": 0.25}], "moment_within_spheres_of_topmost_atoms_μB": [{"Cu": 0.46, "O": 0.09}, {"Cu": 0.47, "O": 0.25}], "their_moment_within_spheres_in_the_crystal_μB": [{"Cu": 0.83, "O": 0.15}, {"Cu": 0.83, "O": {"least": 0.04, "greatest": 0.4}}]}, "structure": {"cell": {"a": 9.697, "b": 5.147, "c": 7.021, "beta": 110.79}, "sites": [["Cu", "8f", 0.1289, 0.4857, 0.2191], ["Pt", "4a", 0, 0, 0], ["O", "4e", 0, 0.8087, 0.25], ["O", "8f", 0.0822, 0.3405, 0.4496], ["O", "8f", 0.1921, 0.1616, 0.1428]], "relaxed_in": "r²SCAN", "starting_structure": "a calculated one from the Alexandria database", "slab": {"atoms": 128, "thickness_A": 11.7, "surface_cell": {"a": 10.18, "b": 11.0, "gamma": 88.2}}}, "ground_state": {"method": "r²SCAN", "program": "dft", "energy_above_hull_meV_per_atom": 65, "magnetic_order": "antiferromagnetic"}, "notes_on_the_results": {"notes": ["Relaxing moves O atoms by up to 2.2 Å, so the values are of a face that has rearranged, and may no longer end as it was cut.", "The remaining notes are on the crystal's structure and ground state.", "In its magnetic order, a distortion strains the crystal by up to 0.3% and shifts atoms by up to 0.04 Å, which is averaged out in the structure that is given."]}, "run_times": {"this_property": ["The learned potential PET-OMat, first guess at the structure, which DFT may not use (32 atoms): 12 s on 4 vCPUs (AMD EPYC).", "The learned potential PET-OMat, screening and relaxations of candidate slabs, 6 runs: from 11 s (at most 96 atoms) to 6.6 min (at most 130 atoms, 8 faces) on 16 vCPUs, summing to 21 min.", "r²SCAN relaxation in a fixed cell, 2 runs (spin-polarised, cell with vacuum): 13 min (96 atoms, 24 k-points, 7 steps) and 28 min (64 atoms, 28 k-points, 16 steps) on 16 vCPUs (Intel Xeon).", "r²SCAN relaxation in a fixed cell (128 atoms, 16 k-points, spin-polarised, cell with vacuum, 9 steps): 18 min on 32 vCPUs (Intel Xeon).", "r²SCAN single point, 6 runs (spin-polarised): from 5.0 min (32 atoms, 690 k-points) to 37 min (128 atoms, 30 k-points, cell with vacuum) on 16 vCPUs (Intel Xeon), summing to 74 min.", "r²SCAN single point with band energies (64 atoms, 60 k-points, bands at 22 k-points, spin-polarised, cell with vacuum): 10 min on 16 vCPUs (Intel Xeon).", "Together these used 49 vCPU-hours.", "These runs were for 3 cuts of its faces together."]}}